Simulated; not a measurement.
{"formula": "Mn2SiO4", "space_group": "Pnma", "property": "the elastic constants, and the bulk, shear and Young's moduli", "method": {"name": "small strains, starting from the crystal as relaxed in SCAN", "program": "VASP 6.6.1", "run_in": "SCAN", "as_run": ["VASP strained the relaxed crystal, in SCAN."], "in_general": "The cell is strained slightly along each independent direction, its atoms are relaxed, and the elastic constants are read from the stresses, in the ground state's own method and magnetic order. The moduli are Hill's means for a dense polycrystal at 0 K. They say how a perfect crystal gives at first, and nothing of when it yields or breaks. Our DFT code, VASP or ABINIT gives the forces and stresses, and our own scripts fit the constants to them. Outside our DFT code they also relax the atoms, and they correct VASP's stress for its cutoff."}, "notes": ["VASP strained the relaxed crystal, in SCAN."], "structure": {"cell": {"a": 10.5, "b": 6.239, "c": 4.88}, "sites": [["Mn", "4a", 0, 0, 0], ["Mn", "4c", 0.2182, 0.25, 0.4847], ["Si", "4c", 0.4028, 0.25, 0.927], ["O", "4c", 0.0472, 0.25, 0.711], ["O", "4c", 0.406, 0.25, 0.2584], ["O", "8d", 0.1647, 0.5406, 0.286]], "relaxed_in": "SCAN", "starting_structure": "a measured one from the Crystallography Open Database"}, "values": {"bulk_modulus_in_GPa": 132, "shear_modulus_in_GPa": 50, "Young's_modulus_in_GPa": 134}, "notes_on_the_results": {"notes": ["Elastic constants in GPa (atoms relaxed under strains of about 1%, x along a and y in the plane of a and b): C₁₁ = 162, C₁₂ = 97.5, C₁₃ = 88.5, C₂₂ = 215, C₂₃ = 102, C₃₃ = 257, C₄₄ = 48.7, C₅₅ = 53.0, C₆₆ = 39.9.", "A polycrystal, by Hill's mean: bulk modulus 132 GPa, shear modulus 50.3 GPa, Young's modulus 134 GPa, Poisson's ratio 0.33."]}, "run_times": {"this_calculation": ["The learned potential PET-OMat, finite-difference Hessian to precondition DFT's relaxation, 7 runs (28 atoms): 14 to 17 s each on 4 vCPUs (AMD EPYC), summing to 1.9 min.", "VASP, SCAN relaxation in a fixed cell for the elastic constants, 7 runs (28 atoms, 60 k-points, spin-polarised): from 11 min (2 steps) to 56 min (6 steps) on 32 vCPUs, summing to 4.4 h.", "Together these used 140 vCPU-hours."]}}